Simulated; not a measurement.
{"formula": "Fe9Ir3B4", "space_group": "Pm", "property": "Bader charges", "method": {"name": "r²SCAN, with Bader's analysis of the density", "program": "our DFT code", "known_error": "In our tests on over 100 crystals, our DFT code's and VASP's mean charges of an element differed by 0.01 e in the median, and by about 0.3 e at most, in perchlorates, where our DFT code's match a calculation with all the electrons."}, "notes": ["Sites are numbered by element in the order of the structure's list, and are given only where an element's atoms differ by 0.05 e or more.", "A Bader charge is not an oxidation state: in a salt it's usually smaller, and in an alloy it also counts how the atoms share the space.", "Our own script averages the atoms' charges, and gives any maximum of the density on a bond between two like atoms of a non-metal or metalloid to those atoms.", "Electrons between the atoms, as in an electride, count as an atom's unless the density has a maximum there.", "The values leave out spin–orbit coupling.", "The remaining notes are on the crystal's structure and ground state.", "r²SCAN puts the magnetic metals Cr, Fe and Co too low in energy beside many of their compounds, so one that has been made can seem unstable, most of all where that element is among its competing phases.", "r²SCAN can give a metal moments that are too large, or that the real one lacks, and can choose the wrong order."], "values": {"mean_charges_e": {"Fe": 0.46, "Ir": -0.7, "B": -0.52}, "charges_of_unlike_sites_e": {"Fe1": 0.46, "Fe2": 0.5, "Fe3": 0.47, "Fe4": 0.42, "Fe5": 0.46, "Ir1": -0.76, "Ir2": -0.66, "Ir3": -0.67, "B1": -0.63, "B2": -0.6, "B3": -0.4, "B4": -0.43}, "mean_basin_volumes_Å3": {"Fe": 9.8, "Ir": 16.6, "B": 7.8}}, "structure": {"cell": {"a": 4.39, "b": 7.063, "c": 5.462, "beta": 90.26}, "sites": [["Fe", "1a", 0, 0, 0], ["Fe", "2c", 0.0279, 0.3001, 0.2977], ["Fe", "2c", 0.244, 0.3025, 0.8008], ["Fe", "2c", 0.5336, 0.1861, 0.1462], ["Fe", "2c", 0.7461, 0.1923, 0.658], ["Ir", "1a", 0.2583, 0, 0.5023], ["Ir", "1b", 0.5035, 0.5, 0.449], ["Ir", "1b", 0.7646, 0.5, 0.9502], ["B", "1a", 0.4616, 0, 0.8545], ["B", "1a", 0.7946, 0, 0.3627], ["B", "1b", 0.302, 0.5, 0.0933], ["B", "1b", 0.9684, 0.5, 0.592]], "relaxed_in": "r²SCAN", "starting_structure": "a calculated one from the Materials Project"}, "ground_state": {"method": "r²SCAN", "program": "our DFT code", "energy_above_hull_meV_per_atom": 42, "magnetic_order": "ferromagnetic"}, "run_times": {"this_property": ["Our DFT code, r²SCAN single point with Bader charges (16 atoms, 504 k-points, spin-polarised): 2.4 min on 16 vCPUs (AMD EPYC)."]}}